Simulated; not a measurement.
{"formula": "Mn3F8·12H2O", "space_group": "P-1", "property": "refractive index and optical absorption", "method": {"name": "r²SCAN+U+rVV10 by independent particles, moved to HSE06's gap, without excitons, local fields, phonons or spin–orbit coupling", "program": "dft", "known_error": "We have no test on magnets, and in our tests on 54 other crystals with direct gaps over 1.2 eV, it missed the refractive index measured below the gap by 3% on average."}, "notes": ["The onsets share the error of HSE06's gap. In our tests on 44 magnetic insulators of 3d metals, HSE06 missed the measured gap, mostly an edge of absorption, by 0.7 eV on average, and was usually too wide.", "Coordinates of k are in the reciprocal axes of the conventional cell.", "The remaining notes are on the crystal's structure and ground state.", "In our tests on oxides of divalent Mn or Ni, the gap in r²SCAN with a U was mostly too narrow, by up to 1.8 eV.", "r²SCAN+U+rVV10 can choose the wrong magnetic order, or give one to a crystal that really has none."], "caution": "Some of these results are doubtful; see the notes after them.", "values": {"refractive_index_at_long_wavelengths": 1.48, "electronic_permittivity": 2.18, "refractive_index_at_589_nm": 1.5, "refractive_index_at_589_nm_by_polarisation": {"at 32° from a": 1.43, "at 24° from b": 1.51, "at 31° from c": 1.55}, "birefringence_at_long_wavelengths": 0.089, "birefringence_at_589_nm": 0.112, "abbe_number": 16, "onset_of_direct_absorption_at_1_per_μm_eV": 2.8, "onset_above_band_gap_eV": 0.0, "onset_of_direct_absorption_at_10_per_μm_eV": 6.6, "direct_absorption_at_589_nm_per_μm": 0, "efficiency_of_an_ideal_solar_cell_0.5_μm_thick_by_direct_absorption_percent": 3.0}, "structure": {"cell": {"a": 6.074, "b": 8.843, "c": 9.198, "alpha": 109.81, "beta": 102, "gamma": 108.95}, "sites": [["Mn", "1a", 0, 0, 0], ["Mn", "2i", 0.1467, 0.6919, 0.3773], ["O", "2i", 0.0435, 0.943, 0.7618], ["O", "2i", 0.1778, 0.2883, 0.0657], ["O", "2i", 0.2317, 0.4231, 0.6228], ["O", "2i", 0.3439, 0.0016, 0.1098], ["O", "2i", 0.417, 0.7033, 0.0251], ["O", "2i", 0.4803, 0.2187, 0.6533], ["H", "2i", 0.0201, 0.0066, 0.3074], ["H", "2i", 0.0974, 0.3234, 0.987], ["H", "2i", 0.1179, 0.8715, 0.7033], ["H", "2i", 0.1868, 0.365, 0.1754], ["H", "2i", 0.2376, 0.4552, 0.5316], ["H", "2i", 0.2648, 0.594, 0.956], ["H", "2i", 0.3269, 0.3524, 0.6241], ["H", "2i", 0.3558, 0.0967, 0.5786], ["H", "2i", 0.3814, 0.8979, 0.0709], ["H", "2i", 0.4663, 0.0859, 0.2199], ["H", "2i", 0.4585, 0.304, 0.0263], ["H", "2i", 0.4968, 0.7608, 0.2306], ["F", "2i", -0.0059, 0.3943, 0.8499], ["F", "2i", 0.1356, 0.909, 0.4122], ["F", "2i", 0.1751, 0.4819, 0.3515], ["F", "2i", 0.2892, 0.7789, 0.6037]], "relaxed_in": "r²SCAN+U+rVV10 (U = 1.7 eV on Mn)", "starting_structure": "a calculated one from the Materials Project"}, "ground_state": {"method": "r²SCAN+U+rVV10", "program": "dft", "energy_above_hull_meV_per_atom": 0, "magnetic_order": "ferromagnetic", "kind_of_order_is_decided_in_this_method": false}, "notes_on_the_results": {"notes": ["Every transition is moved up by 1.48 eV, which makes the least direct gap 2.80 eV, as in HSE06. That is also its band gap.", "The transition across r²SCAN+U+rVV10's least direct gap, at the zone-boundary point k = (0, 0.5, −0.5), is weak: its Kane energy 2|p|²/m is 0.02 eV, as a mean over polarisations. No transition at that point up to 3.0 eV higher has a mean Kane energy of 1 eV.", "Some polarisation reaches 1 per μm at 2.80 eV, but from 3.81 to 4.34 eV none does, and only at 7.15 eV do they all. The first polarisation lies at 50° from c and the last at 28° from a, 67° apart. In between, the strongest absorption falls back to 0.00 per μm, at 3.32 eV.", "Up to 10 eV, the mean ε₂, smoothed by 0.1 eV, has peaks of 0.53 at 6.7 eV, 1.4 at 7.8 eV and 1.4 at 8.6 eV.", "Sunlight (AM1.5G) offers 3.1 mA/cm² above the band gap of 2.80 eV, of which a film 500 nm thick on a mirror, with no reflection at its front, absorbs 1.3. With only the radiative loss of a perfect absorber with that gap, a film's efficiency would be 3.0%. That is as uncertain as the absorption near the edge.", "The shift exceeds the gap that it corrects, so the strength of the absorption near the edge is uncertain. Where that absorption is strong, the index is uncertain too, even at long wavelengths. In a magnet one shift for all transitions is crude, and those within an ion's own shell, which colour many such crystals, are missing.", "A weaker band lies below the main absorption, and the onset at 1 per μm may be either's.", "The remaining notes are on the crystal's structure and ground state.", "The magnetic order is undecided, since the lowest states are too close to rank with confidence."]}, "run_times": {"this_property": ["HSE06 single point with band energies (47 atoms, 24 k-points, bands at 6 k-points, spin-polarised): 71 s on 16 vCPUs (AMD EPYC).", "r²SCAN+U+rVV10 single point with independent-particle optics (47 atoms, 120 k-points, 226 bands, k·p interpolation between the k-points, spin-polarised): 2.3 min on 16 vCPUs (AMD EPYC).", "r²SCAN+U+rVV10 single point with independent-particle optics (47 atoms, 120 k-points, 1 k-point for the optics, 71 empty bands, spin-polarised): 2.3 min on 16 vCPUs (AMD EPYC).", "Together these used 93 vCPU-minutes."]}}